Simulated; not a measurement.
{"formula": "Nb5Ga3", "space_group": "I4/mcm", "property": "Raman spectrum", "method": {"name": "harmonic modes at Γ, from force constants by perturbation theory in r²SCAN", "program": "The DFT code, with our own scripts for the modes and their symmetries", "known_error": "In our tests on 8 metals, half of 23 measured Raman lines were met within 2.1%, but three were 13 to 15% off."}, "notes": ["The lines' areas aren't calculated.", "The k-points can move a metal's low modes far: in our tests a denser mesh raised one by half in one metal, and made a large imaginary one real in another."], "caution": "Some of these results are doubtful; see the notes after them.", "values": {"lines_allowed_by_symmetry": 15, "strongest_line_cm-1": null, "strongest_line_percent_of_area": null, "strongest_line_efficiency_1e-9_per_cm_per_sr": null, "total_efficiency_1e-9_per_cm_per_sr": null, "lines": [{"frequency_cm-1": 72, "symmetry": "Eg", "kinetic_energy_and_motion": "Nb 59%, Ga 41%"}, {"frequency_cm-1": 111, "symmetry": "B1g", "kinetic_energy_and_motion": "Nb 50%, Ga 50%"}, {"frequency_cm-1": 141, "symmetry": "Eg", "kinetic_energy_and_motion": "Nb 90%"}, {"frequency_cm-1": 155, "symmetry": "A1g", "kinetic_energy_and_motion": "Nb 64%, Ga 36%"}, {"frequency_cm-1": 159, "symmetry": "B2g", "kinetic_energy_and_motion": "Nb 93%"}, {"frequency_cm-1": 165, "symmetry": "Eg", "kinetic_energy_and_motion": "Nb 54%, Ga 46%"}, {"frequency_cm-1": 184, "symmetry": "B1g", "kinetic_energy_and_motion": "Nb 96%"}, {"frequency_cm-1": 191, "symmetry": "A1g", "kinetic_energy_and_motion": "Nb 90%"}, {"frequency_cm-1": 198, "symmetry": "Eg", "kinetic_energy_and_motion": "Nb 63%, Ga 37%"}, {"frequency_cm-1": 199, "symmetry": "B2g", "kinetic_energy_and_motion": "Nb 65%, Ga 35%"}, {"frequency_cm-1": 235, "symmetry": "B2g", "kinetic_energy_and_motion": "Nb 53%, Ga 47%"}, {"frequency_cm-1": 235, "symmetry": "Eg", "kinetic_energy_and_motion": "Ga 65%, Nb 35%"}, {"frequency_cm-1": 258, "symmetry": "B1g", "kinetic_energy_and_motion": "Nb 54%, Ga 46%"}, {"frequency_cm-1": 265, "symmetry": "A1g", "kinetic_energy_and_motion": "Ga 54%, Nb 46%"}, {"frequency_cm-1": 295, "symmetry": "B2g", "kinetic_energy_and_motion": "Nb 88%"}], "optical_modes_by_where_symmetry_allows_them": {"Raman": "3A1g + 3B1g + 4B2g + 5Eg", "infrared": "3A2u + 7Eu", "neither Raman nor infrared": "A1u + 4A2g + 2B1u + B2u"}}, "structure": {"cell": {"a": 10.318, "c": 5.053}, "sites": [["Nb", "4b", 0, 0.5, 0.25], ["Nb", "16k", 0.0759, 0.2207, 0], ["Ga", "4a", 0, 0, 0.25], ["Ga", "8h", 0.1652, 0.6652, 0]], "relaxed_in": "r²SCAN", "starting_structure": "a calculated one from the Materials Project"}, "ground_state": {"method": "r²SCAN", "program": "dft", "energy_above_hull_meV_per_atom": 10, "magnetic_order": "none"}, "notes_on_the_results": {"notes": ["In r²SCAN the crystal has no gap, so any laser would be in resonance.", "A separate calculation of its harmonic spectrum, by frozen waves, found no imaginary mode at its own wavevectors."]}, "run_times": {"this_property": ["r²SCAN DFPT Γ-point phonons with their ground state (16 atoms, 320 k-points): 33 min on 16 vCPUs (Intel Xeon)."]}}